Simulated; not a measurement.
{"formula": "FeGa3", "space_group": "P4_2/mnm", "property": "large polarons", "method": {"name": "r²SCAN, by Fröhlich's model and Feynman's solution of it, from the band masses, the Born charges and the vibrations at Γ", "program": "dft", "known_error": "In our tests on six simple semiconductors and halides, the electrons' coupling lay within 20% of the value that follows from measurements in five (listed by Devreese, arXiv:cond-mat/0004497) and was half of it in CuCl (whose measured phonon we took from memory), and holes, edges of d or f bands and compounds of Pb, Bi or Po weren't tested."}, "notes": ["Masses are in electron masses, at the polar phonons' energy from each band edge, and α is the Fröhlich coupling. The model leaves out short-range forces, which can trap a carrier whatever its α.", "Here k is in the reciprocal vectors of the cell that is given.", "The remaining notes are on the crystal's structure and ground state.", "In an intermetallic compound, boride, carbide or silicide of a transition metal, the gap in r²SCAN can be too wide as well as too narrow."], "caution": "Some of these results are doubtful; see the notes after them.", "structure": {"cell": {"a": 6.185, "c": 6.495}, "sites": [["Fe", "4f", 0.157, 0.157, 0], ["Ga", "4c", 0, 0.5, 0], ["Ga", "8j", 0.3447, 0.3447, 0.2637]], "relaxed_in": "r²SCAN", "starting_structure": "a measured one from the Crystallography Open Database"}, "values": {"electron_frohlich_coupling": 0.402, "electron_polaron_binding_meV": 14, "electron_polaron_mass_m_e": 1.2, "hole_frohlich_coupling": 0.603, "hole_polaron_binding_meV": 21, "hole_polaron_mass_m_e": 1.7, "mean_longitudinal_polar_phonon_meV": 34}, "ground_state": {"method": "r²SCAN", "program": "dft", "energy_above_hull_meV_per_atom": 0, "magnetic_order": "none"}, "notes_on_the_results": {"notes": ["ε∞ is 22.26 and ε₀ is 39.7, and 1/ε∞ − 1/ε₀, as a mean over directions, is 0.0196. The longitudinal polar modes that screen most lie between 15 and 47 meV. One mean stands for them only roughly.", "Electrons, at a point near k = (0, 0, 0.39): the conductivity mass is 1.1, and α uses ⟨√m⟩² = 1.0. Summed over the polar modes, α is 0.40, and with a mean phonon of 34 meV the length √(ħ/2mω) is 10.5 Å. The polaron is bound by 13.8 meV, and its mass is 1.2.", "Holes, at A: the conductivity mass is 1.5, and α uses ⟨√m⟩² = 2.4, over 2 bands. Summed over the polar modes, α is 0.60, and with a mean phonon of 35 meV the length √(ħ/2mω) is 6.8 Å. The polaron is bound by 21.2 meV, and its mass is 1.7. With the band's anisotropy, the coupling adds to the polaron's mass, to first order, as α = 0.86 would in a round band. By direction and band, the masses run from about 0.66 to 7.5 or more, so one mass stands for them only roughly.", "Each band within 0.12 eV of an edge is calculated out to 0.4 Å⁻¹ from it, and interpolated smoothly between the calculated directions. The conductivity mass is from the carriers' mean squared speed in those bands, by Boltzmann's weights. Their kT is set to two fifths of the phonons' energy, so that a parabolic band's current would be carried at that energy.", "For the coupling and the range of masses, a band is taken as a parabola in each direction, which understates α and the polaron's mass where it flattens further out. Where it doesn't reach the phonons' energy, the parabola is fitted where it comes nearest to that, and is rough. In the coupling, a split-off band counts by its Boltzmann factor at 300 K, or is left out if it's over 0.04 eV away and flat in some direction. A polaron's mass is the conductivity mass times the factor that Feynman's whole solution gives for the ellipsoid that best fits its band.", "With so narrow a calculated gap, ε∞ and a light band's mass can be far off, and the polarons' values with them."]}, "run_times": {"this_property": ["r²SCAN DFPT Γ-point phonons, permittivity and Born charges with their ground state (16 atoms, 5×5×5 k-mesh, 10×10×10 k-mesh for the field's response in a reduced basis): 8.2 min on 16 vCPUs (AMD EPYC).", "r²SCAN single point with band energies, 2 runs (16 atoms, 5×5×5 k-mesh): 8 s (bands at 49 k-points) and 13 s (bands at 50 k-points) on 16 vCPUs.", "r²SCAN single point with band energies (16 atoms, 5×5×5 k-mesh, bands at 1 k-point): 25 s on 4 vCPUs (Intel Xeon).", "Together these used 2.3 vCPU-hours."]}}